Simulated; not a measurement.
{"formula": "Li2ZnN2H2", "space_group": "Pbcn", "property": "refractive index and optical absorption", "method": {"name": "r²SCAN by independent particles, moved to HSE06's gap, without excitons, local fields, phonons or spin–orbit coupling", "program": "dft", "known_error": "In our tests on 54 crystals with direct gaps over 1.2 eV, it missed the refractive index measured below the gap by 3% on average, while Abbe numbers were about a quarter too high, and absorption near the edge was often only half the measured."}, "notes": ["The onsets share the error of HSE06's gap. In our tests on 150 semiconductors to which it gave 1 to 4 eV, HSE06 missed the measured gap by 0.3 eV on average, and was up to about 1 eV too narrow in ionic ones.", "The remaining notes are on the crystal's structure and ground state.", "The gap in r²SCAN is typically 20 to 30% too narrow, by our tests."], "values": {"refractive_index_at_long_wavelengths": 1.93, "electronic_permittivity": 3.73, "refractive_index_at_589_nm": 1.99, "refractive_index_at_589_nm_by_polarisation": {"along a": 2.02, "along b": 1.92, "along c": 2.04}, "birefringence_at_long_wavelengths": 0.095, "birefringence_at_589_nm": 0.123, "abbe_number": 20, "onset_of_direct_absorption_at_1_per_μm_eV": 3.23, "onset_above_band_gap_eV": 0.05, "onset_of_direct_absorption_at_10_per_μm_eV": 4.13, "direct_absorption_at_589_nm_per_μm": 0, "efficiency_of_an_ideal_solar_cell_0.5_μm_thick_by_direct_absorption_percent": 2.5}, "structure": {"cell": {"a": 4.942, "b": 9.539, "c": 5.039}, "sites": [["Li", "4c", 0, 0.0058, 0.25], ["Li", "4c", 0, 0.25, 0.25], ["Zn", "4c", 0, 0.7366, 0.25], ["N", "8d", 0.2314, 0.1377, 0.0049], ["H", "8d", 0.1546, 0.4413, 0.4247]], "relaxed_in": "r²SCAN", "starting_structure": "a guess, made by putting other elements into another crystal's structure, and relaxing or resizing it with learned potentials"}, "ground_state": {"method": "r²SCAN", "program": "dft", "energy_above_hull_meV_per_atom": 0, "magnetic_order": "none"}, "notes_on_the_results": {"notes": ["Every transition is moved up by 0.91 eV, which makes the least direct gap 3.18 eV, as in HSE06. That is also its band gap.", "The transition across r²SCAN's least direct gap, at Γ, is allowed: its Kane energy 2|p|²/m is 2.01 eV, as a mean over polarisations (0.00 along a, 0.00 along b and 6.0 along c).", "Some polarisation reaches 1 per μm at 3.18 eV, and at 3.72 eV all of them do, a spread of 0.54 eV. By axis, it is first reached at 3.52 eV along a, 3.72 eV along b and 3.18 eV along c.", "Up to 10 eV, the mean ε₂, smoothed by 0.1 eV, has a peak of 3.5 at 7.6 eV.", "Sunlight (AM1.5G) offers 1.1 mA/cm² above the band gap of 3.18 eV, of which a film 500 nm thick on a mirror, with no reflection at its front, absorbs 1.0. With only the radiative loss of a perfect absorber with that gap, a film's efficiency would be 2.5%."]}, "run_times": {"this_property": ["HSE06 single point with band energies (28 atoms, 75 k-points, bands at 1 k-point): 10 s on 16 vCPUs (AMD EPYC).", "r²SCAN single point with independent-particle optics (28 atoms, 64 k-points, 123 bands, k·p interpolation between the k-points): 85 s on 4 vCPUs (Intel Xeon).", "r²SCAN single point with independent-particle optics (28 atoms, 64 k-points, 1 k-point for the optics, 36 empty bands): 9 s on 4 vCPUs (AMD EPYC).", "Together these used 8.9 vCPU-minutes."]}}